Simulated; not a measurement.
{"formula": "AlSiSe3", "space_group": "P-31m", "property": "point defect", "of": {"defect": "P on Se's site"}, "method": {"name": "HSE06 supercell at one k-point, with the atoms held where r²SCAN+rVV10 left them after a search in PBEsol, and corrected for its size", "program": "VASP 6.6.1, with our DFT code for the band gap and the permittivities, and pydefect 0.10.1 for the correction"}, "notes": ["Charges from +1 to −1 were calculated, in a supercell of 60 atoms whose images lie 10.9 Å apart. There, at one mean-value k-point, away from Γ, VASP relaxed nine defect structures with PBEsol, and then, with r²SCAN+rVV10, the best at each charge that the defect held. A relaxation stops, often at its first step in the second functional, once it is predicted to gain under 4 meV more in the first or 8 meV in the second, and that gain is counted. One that runs out of steps may have up to 50 meV left. The size correction (after Kumagai and Oba) uses a static permittivity of 5.2 to 13.8 by axis.", "Only the nearest neighbours are listed, so longer bonds may be left out.", "The remaining notes are on the crystal's structure and ground state.", "The gap in r²SCAN+rVV10 is typically 20 to 30% too narrow, by our tests."], "caution": "Some of these results are doubtful; see the notes after them.", "structure": {"cell": {"a": 6.278, "c": 6.681}, "sites": [["Al", "2c", "1/3", "2/3", 0], ["Si", "2e", 0, 0, 0.1672], ["Se", "6k", 0.3541, 0, 0.2447]], "relaxed_in": "r²SCAN+rVV10", "starting_structure": "a calculated one, made by putting other elements into a structure from the Materials Project or the Crystallography Open Database and relaxing it with the learned potential PET-OMat"}, "values": {"host_band_gap_eV": 2.51, "stable_charges": [1, 0, -1], "transition_levels": [{"charges": "+1/0", "above_valence_band_eV": 0.45, "below_conduction_band_eV": 2.06}, {"charges": "0/-1", "above_valence_band_eV": 0.93, "below_conduction_band_eV": 1.58}]}, "ground_state": {"method": "r²SCAN+rVV10", "program": "our DFT code", "energy_above_hull_meV_per_atom": 1, "magnetic_order": "none"}, "notes_on_the_results": {"notes": ["VASP then ran HSE06 on three of the defect's structures and on the perfect cell, with the atoms held. Those are the states that were stable in r²SCAN or might become so, and the hybrid hasn't tested any other charge. The valence-band top is the perfect cell's highest level, moved by r²SCAN's step from its k-point to the true top, and the gap of 2.5 eV is HSE06's by our DFT code.", "As the Fermi level rises through the gap, the defect's charge goes from +1 to 0, then −1. (+1/0) lies 0.45 eV above the valence-band top and 2.06 eV below the conduction-band bottom. (0/−1) lies 0.93 eV above the valence-band top and 1.58 eV below the conduction-band bottom.", "Counting from the valence-band top, the study from r²SCAN+rVV10's energies, in the same gap, has (+1/0) at 0.39 eV; (0/−1) at 0.97 eV.", "At a charge of −1, it has 1 Si at 2.18 Å and 2 Al at 2.42 Å, where Se had 1 Si at 2.28 Å and 2 Al at 2.61 Å. At a charge of 0, with one unpaired electron and 62% of the atoms' spin on one P, it has 1 Si at 2.19 Å and 2 Al at 2.45 Å, where Se had 1 Si at 2.28 Å and 2 Al at 2.61 Å, and lies 0.3 Å off the site. At a charge of +1, it has 2 Si at 2.14 to 2.42 Å and 2 Al at 2.53 Å, where Se had 1 Si at 2.28 Å and 2 Al at 2.61 Å, and lies 0.7 Å off the site.", "HSE06 often makes so wide a gap too narrow, by a few tenths of an eV or, in the widest, by over 2 eV, so levels may lie further from one edge or both than is given, and one just inside the true gap may be missed."], "on_the_method": {"known_error": "Only two deep acceptors' levels were checked, which were 0.06 and 0.13 eV deeper than measured."}}, "run_times": {"this_property": ["Our DFT code, r²SCAN single point, 2 runs (10 atoms): 6 s (4×4×4 k-mesh) and 8 s (192 k-points) on 4 vCPUs.", "Our DFT code, r²SCAN single point with band energies, 3 runs (10 atoms, 4×4×4 k-mesh): from 7 s (bands at 36 k-points) to 23 s (bands at 54 k-points) on 4 vCPUs, summing to 46 s.", "Our DFT code, HSE06 single point with band energies (10 atoms, 4×4×4 k-mesh, bands at 3 k-points): 48 s on 16 vCPUs (AMD EPYC).", "Our DFT code, r²SCAN single point with band energies (10 atoms, 96 k-points, bands at 4 k-points): 12 s on 4 vCPUs (Intel Xeon).", "Our DFT code, r²SCAN DFPT Γ-point phonons, permittivity and Born charges with their ground state (10 atoms, 81 k-points, 375-point k-mesh for the density and further k-points of its own for the field's response): 44 s on 16 vCPUs (AMD EPYC).", "pydefect, finite-size charge corrections, 10 runs: 2 to 3 s each on 4 vCPUs (Intel Xeon), summing to 21 s.", "Its runs, timed or not, include those on the perfect crystal, and the semilocal search for the defect's structures."]}}